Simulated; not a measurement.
{"formula": "SmTmS3", "space_group": "Pnma", "property": "relaxed structure and formation energy", "method": {"name": "r²SCAN", "program": "our DFT code", "known_error": "On compounds of trivalent lanthanides with 4f in the core in our tests, it missed measured volumes by 1.5% and five formation enthalpies by 0.1 eV per atom on average. Its competing phases and elements may have used any of our builds. Put on one zero, their energies agreed within 0.13 meV per atom in nine of ten, but about one magnetic run in fifty ended in another state."}, "notes": ["A learned potential took the relaxation's first steps, and DFT finished it. No distortion of lower symmetry was looked for, except any that an order of spins or orbitals brings, so the crystal may be unstable against one.", "The hull is built from a list of measured and predicted phases of these elements, in the same method. Most of those were relaxed by a learned potential and then loosely by DFT, which in a few left the potential's cell as it was.", "A label such as S1 counts that element's sites, in the structure's order.", "Sm and Tm are calculated as trivalent, with their 4f electrons held in the core, so those moments and levels are left out. Their PAW files are pslibrary's, regenerated with an added f projector that was set by agreement with VASP.", "Holding 4f in the core leaves false steps in formation energy from one lanthanide to the next. The energy above the hull mostly cancels these steps. A frozen 4f shell overstates the lanthanides' contraction. In our r²SCAN tests against measured cells, insulators' volumes were typically 2% too large with Pr or Nd and 1 to 2% too small with Dy to Tm, against 0.5% too large with Y, La or Lu. Sm's empty 4f level may really lie below the conduction band, and narrow the gap. Tm's empty 4f level may really lie below the conduction band, and narrow the gap."], "structure": {"cell": {"a": 7.314, "b": 3.918, "c": 15.191}, "sites": [["Sm", "4c", 0.1429, 0.25, 0.2011], ["Tm", "4c", 0.2694, 0.25, 0.957], ["S", "4c", 0.0121, 0.25, 0.3953], ["S", "4c", 0.1503, 0.25, 0.7848], ["S", "4c", 0.3745, 0.25, 0.5623]], "relaxed_in": "r²SCAN", "before_relaxation": {"source": "a calculated one from the Alexandria database", "space_group": "Pnma", "cell": {"a": 7.331, "b": 3.931, "c": 15.23}, "sites": [["Sm", "4c", 0.1431, 0.25, 0.2012], ["Tm", "4c", 0.2696, 0.25, 0.9571], ["S", "4c", 0.0115, 0.25, 0.3951], ["S", "4c", 0.1498, 0.25, 0.7847], ["S", "4c", 0.3755, 0.25, 0.5625]]}}, "values": {"formation_energy_eV_per_atom": -2.404, "energy_above_hull_meV_per_atom": 9, "band_gap_eV": 1.04, "gap_is_direct": true, "least_direct_gap_eV": 1.04, "density_g_per_cm3": 6.34, "volume_Å3_per_atom": 21.77, "magnetic_order_without_4f_moments": "none", "dimensions_of_bonding": 3, "is_polar": false, "nearest_neighbours_Å": {"Tm–S": 2.7, "Sm–S": 2.78}, "neighbours": {"Sm": "8 S at 2.78 to 3.10 Å", "Tm": "7 S at 2.70 to 2.90 Å", "S1": "3 Tm (2 at 2.70 and 1 at 2.86 Å) and 2 Sm at 3.07 and 3.10 Å", "S2": "1 Tm at 2.76 Å and 4 Sm (2 at 2.78 and 2 at 2.91 Å)", "S3": "3 Tm (2 at 2.74 and 1 at 2.90 Å) and 2 Sm at 2.88 Å"}, "shortest_distances_of_other_pairs_Å": {"Sm–Tm": 3.82, "Sm–Sm": 3.92, "Tm–Tm": 3.92}, "lowest_mixture_of_other_formulas": [{"formula": "SmTm3S6", "space_group": "P2_1/m", "share_of_atoms": 0.667, "formation_energy_eV_per_atom": -2.418, "structure_is_by_analogy": true}, {"formula": "Sm2S3", "space_group": "Pnma", "share_of_atoms": 0.333, "formation_energy_eV_per_atom": -2.403, "structure_is_from": "the Materials Project"}], "energy_above_that_mixture_meV_per_atom": 9}, "notes_on_the_results": {"notes": ["Through its 8 S, Sm shares faces with 4 Sm and 1 Tm, edges with 4 Tm, and corners with 4 Sm and 5 Tm. Through its 7 S, Tm shares a face with 1 Sm, edges with 4 Sm and 6 Tm, and corners with 5 Sm.", "The formation energy is relative to rhombohedral Sm, hcp Tm (taken without spin, though weak 5d moments would lower that metal by about 25 meV per atom in r²SCAN with 4f frozen) and orthorhombic S₈.", "Another structure of this formula, one built by analogy with a form of NdTmS₃, in space group P2_1/m, lies 3 meV per atom below the crystal, which counts as a tie, and its volume is about 2% larger.", "No moments survive from a start with parallel spins.", "The band gap is direct, at Γ. The valence bands are as high at a point near k = (0.42, 0, 0), to within 0.01 eV. Here k is in the reciprocal axes of the conventional cell.", "At its size, the gap in r²SCAN is typically 20 to 40% too narrow, by our tests, and can be under half the real one."]}, "run_times": {"relaxation_and_ground_state": ["The learned potential PET-OMat, first guess at the structure, which DFT may not use (20 atoms): 12 s on 4 vCPUs (AMD EPYC).", "Our DFT code, r²SCAN single point, 2 runs (20 atoms): 45 s (24 k-points, spin-polarised) and 49 s (100 k-points) on 4 vCPUs (Intel Xeon).", "Our DFT code, r²SCAN relaxation (20 atoms, 40 k-points, 5 steps): 8 s on 16 vCPUs (AMD EPYC).", "Our DFT code, r²SCAN single point with band energies (20 atoms, 24 k-points, bands at 45 k-points): 6 s on 16 vCPUs (AMD EPYC).", "Our DFT code, r²SCAN single point with band energies, 2 runs (20 atoms, 24 k-points): 22 s (bands at 8 k-points) and 23 s (bands at 7 k-points) on 4 vCPUs (Intel Xeon).", "Together these used 14 vCPU-minutes."]}}